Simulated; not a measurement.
{"formula": "Na4AgBr5", "space_group": "R-3m", "property": "relaxed structure and formation energy", "method": {"name": "r²SCAN+rVV10", "program": "dft"}, "notes": ["A learned potential took the relaxation's first steps, and DFT finished it. No distortion of lower symmetry was looked for, except any that an order of spins or orbitals brings, so the crystal may be unstable against one.", "The hull is built from a list of measured and predicted phases of these elements, in the same method. Most of those were relaxed by a learned potential and then loosely by DFT, which in a few left the potential's cell as it was.", "In our tests the cohesive energies of 22 transition metals missed by 0.4 eV per atom on average, and a compound carries its elements' errors in proportion.", "A label such as Na1 counts that element's sites, in the structure's order.", "The formation energy is relative to bcc Na, fcc Ag and solid Br₂.", "Our list of phases has no other structure of this formula, so none was compared.", "r²SCAN+rVV10 puts Cu's and Ag's filled d levels too high, so such a compound's gap is typically 1 to 2 eV too narrow, and can close."], "structure": {"cell": {"a": 4.157, "c": 50.525}, "sites": [["Na", "6c", 0, 0, 0.2004], ["Na", "6c", 0, 0, 0.3987], ["Ag", "3a", 0, 0, 0], ["Br", "3b", 0, 0, 0.5], ["Br", "6c", 0, 0, 0.0991], ["Br", "6c", 0, 0, 0.3016]], "relaxed_in": "r²SCAN+rVV10", "before_relaxation": {"source": "a calculated one from the Alexandria database", "space_group": "R-3m", "cell": {"a": 4.251, "c": 51.579}, "sites": [["Na", "6c", 0, 0, 0.2004], ["Na", "6c", 0, 0, 0.3986], ["Ag", "3a", 0, 0, 0], ["Br", "3b", 0, 0, 0.5], ["Br", "6c", 0, 0, 0.0991], ["Br", "6c", 0, 0, 0.302]]}}, "values": {"formation_energy_eV_per_atom": -1.521, "energy_above_hull_meV_per_atom": 6, "cohesive_energy_eV_per_atom": 3.03, "band_gap_eV": 3.26, "gap_is_direct": true, "least_direct_gap_eV": 3.26, "density_g_per_cm3": 3.95, "volume_Å3_per_atom": 25.21, "magnetic_order": "none", "dimensions_of_bonding": 3, "is_polar": false, "nearest_neighbours_Å": {"Ag–Br": 2.89, "Na–Br": 2.94}, "neighbours": {"Na1": "6 Br (3 at 2.94 and 3 at 2.95 Å) [NaBr₆ octahedron]", "Na2": "6 Br at 2.94 Å [NaBr₆ octahedron]", "Ag": "6 Br at 2.89 Å [AgBr₆ octahedron]", "Br1": "6 Na at 2.94 Å", "Br2": "6 Na (3 at 2.94 and 3 at 2.95 Å)", "Br3": "3 Ag at 2.89 Å and 3 Na at 2.94 Å"}, "lowest_mixture_of_other_formulas": [{"formula": "NaBr", "space_group": "Fm-3m", "share_of_atoms": 0.8, "formation_energy_eV_per_atom": -1.8, "structure_is_from": "the Materials Project"}, {"formula": "AgBr", "space_group": "Fm-3m", "share_of_atoms": 0.2, "formation_energy_eV_per_atom": -0.436, "structure_is_from": "the Materials Project"}], "energy_above_that_mixture_meV_per_atom": 6}, "notes_on_the_results": {"notes": ["Through its 6 Br, Na1 shares edges with 12 Na, and corners with 6 Na (Na–Br–Na 180°). Through its 6 Br, Na2 shares edges with 9 Na and 3 Ag, and corners with 3 Na (Na–Br–Na 180°) and 3 Ag. Through its 6 Br, Ag shares edges with 6 Na and 6 Ag, and corners with 6 Na.", "The relaxed crystal is itself among the listed phases, one from Alexandria.", "No moments survive from a start with parallel spins.", "The band gap is direct, at Γ. The valence bands are as high at the zone-boundary point k = (0, 0, 1.5), to within 0.01 eV. Here k is in the reciprocal axes of the conventional cell."], "on_the_method": {"known_error": "On compounds with a large volume per atom in our tests, it missed measured formation enthalpies by 0.06 eV per atom and volumes by 1.7% on average. Its competing phases and elements may have used any of our builds. Put on one zero, their energies agreed within 0.13 meV per atom in nine of ten, but about one magnetic run in fifty ended in another state."}}, "run_times": {"relaxation_and_ground_state": ["The learned potential PET-MAD, first guess at the structure, which DFT may not use (10 atoms): 13 s on 4 vCPUs (AMD EPYC).", "r²SCAN+rVV10 single point, 2 runs (10 atoms): 13 s (49 k-points, spin-polarised) and 13 s (196 k-points) on 4 vCPUs (Intel Xeon).", "r²SCAN+rVV10 relaxation (10 atoms, 49 k-points, 5 steps): 12 s on 4 vCPUs (Intel Xeon).", "r²SCAN+rVV10 single point with band energies, 2 runs (10 atoms, 49 k-points): 7 s (bands at 6 k-points) and 10 s (bands at 28 k-points) on 4 vCPUs (Intel Xeon).", "Together these used 4.5 vCPU-minutes."]}}